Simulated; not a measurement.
{"formula": "NaYO2", "space_group": "C2/c", "property": "relaxed structure and formation energy", "method": {"name": "r²SCAN", "program": "dft", "known_error": "On oxides and halides in our tests, it missed measured formation enthalpies by 0.07 eV per atom and volumes by 1% on average. Its competing phases and elements may have used any of our builds. Put on one zero, their energies agreed within 0.13 meV per atom in nine of ten, but about one magnetic run in fifty ended in another state."}, "notes": ["A learned potential took the relaxation's first steps, and DFT finished it. No distortion of lower symmetry was looked for, except any that an order of spins or orbitals brings, so the crystal may be unstable against one.", "The hull is built from a list of measured and predicted phases of these elements, in the same method. Most of those were relaxed by a learned potential and then loosely by DFT, which in a few left the potential's cell as it was.", "In our tests the cohesive energies of 22 transition metals missed by 0.4 eV per atom on average, and a compound carries its elements' errors in proportion.", "A label such as Na1 counts that element's sites, in the structure's order.", "The formation energy is relative to bcc Na, hcp Y (ferromagnetic in r²SCAN, unlike the real metal; the moments lower that metal by about 40 meV per Y atom) and O₂ molecules.", "The gap in r²SCAN is typically 20 to 30% too narrow, by our tests."], "caution": "Some of these results are doubtful; see the notes after them.", "values": {"formation_energy_eV_per_atom": -3.053, "energy_above_hull_meV_per_atom": 0, "cohesive_energy_eV_per_atom": 5.77, "band_gap_eV": 5.07, "gap_is_direct": false, "least_direct_gap_eV": 5.09, "density_g_per_cm3": 4.4, "volume_Å3_per_atom": 13.59, "magnetic_order": "none", "dimensions_of_bonding": 3, "is_polar": false, "nearest_neighbours_Å": {"Y–O": 2.28, "Na–O": 2.38}, "neighbours": {"Na1": "6 O (2 at 2.40, 2 at 2.42 and 2 at 2.71 Å) [NaO₆ octahedron, uneven bonds, angles 81 to 99°]", "Na2": "6 O (2 at 2.38, 2 at 2.40 and 2 at 2.69 Å) [NaO₆ octahedron, uneven bonds, angles 84 to 99°]", "Y1": "6 O at 2.29 Å [YO₆ octahedron, angles 83 to 97°]", "Y2": "6 O (2 at 2.28 and 4 at 2.30 Å) [YO₆ octahedron, angles 82 to 98°]", "O1": "3 Y (1 at 2.28, 1 at 2.29 and 1 at 2.30 Å) and 3 Na (1 at 2.38, 1 at 2.40 and 1 at 2.71 Å)", "O2": "3 Y (2 at 2.29 and 1 at 2.30 Å) and 3 Na (1 at 2.40, 1 at 2.42 and 1 at 2.69 Å)"}, "shortest_distances_of_other_pairs_Å": {"Na–Na": 3.12, "Na–Y": 3.31, "Y–Y": 3.36}, "lowest_mixture_of_other_formulas": [{"formula": "Y2O3", "space_group": "Ia-3", "share_of_atoms": 0.625, "formation_energy_eV_per_atom": -3.871, "structure_is_from": "the Materials Project"}, {"formula": "Na2O", "space_group": "Fm-3m", "share_of_atoms": 0.375, "formation_energy_eV_per_atom": -1.356, "structure_is_from": "the Materials Project"}], "energy_above_that_mixture_meV_per_atom": -124}, "measured": ["Measured at an unlisted temperature: a = 6.620 Å, b = 13.180 Å, c = 5.934 Å and β = 122.69° (Gondrand et al., Acta Crystallographica B 28, 722, 1972; COD 2106965). The relaxed volume is 0.2% smaller. In the measured cell, the relaxed fractional coordinates put every atom within 0.15 Å of its measured place.", "Measured: volume 13.62 Å³/atom (diffraction)."], "structure": {"cell": {"a": 6.62, "b": 13.194, "c": 5.931, "beta": 122.95}, "sites": [["Na", "4e", 0, 0.0557, 0.25], ["Na", "4e", 0, 0.8196, 0.25], ["Y", "4e", 0, 0.3068, 0.25], ["Y", "4e", 0, 0.5673, 0.25], ["O", "8f", 0.2072, 0.4366, 0.2082], ["O", "8f", 0.2294, 0.3119, 0.7096]], "relaxed_in": "r²SCAN", "before_relaxation": {"source": "a measured one from the Crystallography Open Database", "space_group": "C2/c", "cell": {"a": 6.62, "b": 13.18, "c": 5.934, "beta": 122.69}, "sites": [["Na", "4e", 0, 0.062, 0.25], ["Na", "4e", 0, 0.812, 0.25], ["Y", "4e", 0, 0.296, 0.25], ["Y", "4e", 0, 0.562, 0.25], ["O", "8f", 0.21, 0.438, 0.21], ["O", "8f", 0.231, 0.3125, 0.712]]}}, "notes_on_the_results": {"notes": ["Through its 6 O, each Na shares edges with 5 Na and 7 Y, and corners with 2 Na (Na–O–Na 170°) and 4 Y. Through its 6 O, each Y shares edges with 7 Na and 5 Y, and corners with 4 Na and 2 Y (Y–O–Y 170°).", "Another structure of this formula, one built by analogy with a form of LiYO₂, in space group I4_1/amd, lies 2 meV per atom above the crystal, which counts as a tie, and has nearly the same volume.", "The relaxed crystal is itself among the listed phases, one from the Materials Project, and the Materials Project or the COD lists a sample in its space group.", "No moments survive from a start with parallel spins.", "The band gap is indirect, from Γ to the zone-boundary point k = (0, 1, 0.5). The least direct gap lies at Γ. Here k is in the reciprocal axes of the conventional cell."]}, "run_times": {"relaxation_and_ground_state": ["r²SCAN single point, 2 runs (16 atoms): 9 s (45 k-points, spin-polarised) and 13 s (180 k-points) on 4 vCPUs.", "r²SCAN relaxation (16 atoms, 45 k-points, 4 steps): 19 s on 4 vCPUs (AMD EPYC 7R43).", "r²SCAN single point with band energies (16 atoms, 45 k-points, bands at 111 k-points): 7 s on 16 vCPUs (AMD EPYC).", "r²SCAN single point with band energies (16 atoms, 45 k-points, bands at 10 k-points): 8 s on 4 vCPUs (AMD EPYC).", "Together these used 5.1 vCPU-minutes."]}}